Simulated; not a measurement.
{"formula": "YScMg", "space_group": "P4/nmm", "property": "relaxed structure and formation energy", "method": {"name": "r²SCAN", "program": "dft", "known_error": "On alloys and other crystals with few anions or none in our tests, it missed measured formation enthalpies by 0.05 eV per atom and volumes by 1.5% on average. Its competing phases and elements may have used any of our builds. Put on one zero, their energies agreed within 0.13 meV per atom in nine of ten, but about one magnetic run in fifty ended in another state."}, "notes": ["A learned potential took the relaxation's first steps, and DFT finished it. No distortion of lower symmetry was looked for, except any that an order of spins or orbitals brings, so the crystal may be unstable against one.", "The hull is built from a list of measured and predicted phases of these elements, in the same method. Most of those were relaxed by a learned potential and then loosely by DFT, which in a few left the potential's cell as it was.", "In our tests the cohesive energies of 22 transition metals missed by 0.4 eV per atom on average, and a compound carries its elements' errors in proportion.", "The states at the Fermi level are averaged over about 0.1 eV.", "The formation energy is relative to hcp Y (ferromagnetic in r²SCAN, unlike the real metal; the moments lower that metal by about 40 meV per Y atom), hcp Sc (ferromagnetic in r²SCAN, unlike the real metal; the moments lower that metal by about 40 meV per Sc atom) and hcp Mg.", "Our list of phases has no other structure of this formula, so none was compared.", "r²SCAN can give a metal moments that are too large, or that the real one lacks, and can choose the wrong order."], "caution": "Some of these results are doubtful; see the notes after them.", "values": {"formation_energy_eV_per_atom": -0.004, "energy_above_hull_meV_per_atom": 71, "cohesive_energy_eV_per_atom": 3.29, "band_gap_eV": 0.0, "states_at_fermi_level_per_eV_per_atom": 0.67, "unenhanced_sommerfeld_coefficient_mJ_per_K2_per_mol_of_atoms": 1.57, "density_g_per_cm3": 3.22, "volume_Å3_per_atom": 27.22, "magnetic_order": "antiferromagnetic", "kind_of_order_is_decided_in_this_method": false, "net_moment_μB_per_formula_unit": 0.0, "dimensions_of_bonding": 3, "is_polar": false, "nearest_neighbours_Å": {"Mg–Mg": 3.11, "Sc–Sc": 3.31, "Y–Mg": 3.41}, "neighbours": {"Y": "4 Mg at 3.41 Å, 4 Sc at 3.44 Å and 4 Y at 3.44 Å [cuboctahedron]", "Sc": "8 Sc (4 at 3.31 and 4 at 3.44 Å) and 4 Y at 3.44 Å [cuboctahedron]", "Mg": "8 Mg (4 at 3.11 and 4 at 3.44 Å) and 4 Y at 3.41 Å [cuboctahedron]"}, "lowest_mixture_of_other_formulas": [{"formula": "YMg", "space_group": "Pm-3m", "share_of_atoms": 0.667, "formation_energy_eV_per_atom": -0.112, "structure_is_from": "the Materials Project"}, {"formula": "Sc", "share_of_atoms": 0.333}], "energy_above_that_mixture_meV_per_atom": 71}, "structure": {"origin_choice": 2, "cell": {"a": 3.439, "c": 13.805}, "sites": [["Y", "2c", 0.25, 0.25, 0.2431], ["Sc", "2c", 0.25, 0.25, 0.5811], ["Mg", "2c", 0.25, 0.25, 0.9298]], "relaxed_in": "r²SCAN", "before_relaxation": {"source": "a calculated one from the Alexandria database", "space_group": "P4/nmm", "origin_choice": 2, "cell": {"a": 3.397, "c": 13.823}, "sites": [["Y", "2c", 0.25, 0.25, 0.2455], ["Sc", "2c", 0.25, 0.25, 0.5794], ["Mg", "2c", 0.25, 0.25, 0.9277]]}}, "notes_on_the_results": {"notes": ["The magnetic order is undecided, since the lowest states are too close to rank with confidence."]}, "run_times": {"relaxation_and_ground_state": ["The learned potential PET-MAD, first guess at the structure, which DFT may not use (6 atoms): 18 s on 4 vCPUs (AMD EPYC).", "r²SCAN single point, 19 runs: from 8 s (6 atoms, 196 k-points, light settings) to 41 s (12 atoms, 98 k-points, spin-polarised, light settings) on 4 vCPUs (Intel Xeon), summing to 7.7 min.", "r²SCAN single point, 5 runs (spin-polarised): from 17 s (12 atoms, 288 k-points) to 48 s (12 atoms, 128 k-points, light settings) on 16 vCPUs (Intel Xeon), summing to 2.3 min.", "r²SCAN relaxation, 3 runs (spin-polarised): from 21 s to 47 s (both of those: 12 atoms, 288 k-points, 4 steps) on 16 vCPUs (Intel Xeon), summing to 95 s.", "r²SCAN single point with band energies (12 atoms, 288 k-points, bands at 100 k-points, spin-polarised): 33 s on 16 vCPUs (Intel Xeon).", "Together these used 1.7 vCPU-hours."]}}